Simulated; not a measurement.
{"formula": "BaSe2F10", "space_group": "C2/c", "property": "relaxed structure and formation energy", "method": {"name": "r²SCAN+rVV10", "program": "dft", "known_error": "On layered crystals in our tests, it missed measured formation enthalpies by 0.08 eV per atom and volumes by 1.9% on average; but in 131 F-rich crystals, r²SCAN+rVV10, mostly without a U, made every volume smaller than the measured one, by 6% on average. Its competing phases and elements may have used any of our builds. Put on one zero, their energies agreed within 0.13 meV per atom in nine of ten, but about one magnetic run in fifty ended in another state."}, "notes": ["A learned potential took the relaxation's first steps, and DFT finished it. No distortion of lower symmetry was looked for, except any that an order of spins or orbitals brings, so the crystal may be unstable against one.", "The hull is built from a list of measured and predicted phases of these elements, in the same method. Most of those were relaxed by a learned potential and then loosely by DFT, which in a few left the potential's cell as it was.", "A label such as F1 counts that element's sites, in the structure's order.", "The formation energy is relative to bcc Ba, trigonal Se and F₂ molecules.", "Our list of phases has no other structure of this formula, so none was compared.", "The gap of a halide in r²SCAN+rVV10 is typically 25 to 35% too narrow, by our tests."], "values": {"formation_energy_eV_per_atom": -2.426, "energy_above_hull_meV_per_atom": 0, "cohesive_energy_eV_per_atom": 3.69, "band_gap_eV": 5.26, "gap_is_direct": false, "least_direct_gap_eV": 5.38, "density_g_per_cm3": 4.46, "volume_Å3_per_atom": 13.91, "magnetic_order": "none", "dimensions_of_bonding": 2, "is_polar": false, "nearest_neighbours_Å": {"Se–F": 1.77, "Ba–F": 2.69}, "neighbours": {"Ba": "12 F at 2.69 to 2.94 Å [distorted BaF₁₂ anticuboctahedron; 2 more F at 3.60 Å]", "Se": "5 F at 1.77 to 1.96 Å", "F1 and F2": "1 Se at 1.77 to 1.96 Å and 2 Ba at 2.69 to 2.94 Å", "F3 and F4": "1 Se at 1.84 to 1.87 Å and 1 Ba at 2.70 to 2.86 Å", "F5": "1 Se at 1.78 Å"}, "lowest_mixture_of_other_formulas": [{"formula": "SeF4", "space_group": "P2_12_12_1", "share_of_atoms": 0.769, "formation_energy_eV_per_atom": -1.834, "structure_is_from": "the Materials Project"}, {"formula": "BaF2", "space_group": "Fm-3m", "share_of_atoms": 0.231, "formation_energy_eV_per_atom": -4.222, "structure_is_from": "the Materials Project"}], "energy_above_that_mixture_meV_per_atom": -40}, "structure": {"cell": {"a": 16.616, "b": 4.703, "c": 10.054, "beta": 112.97}, "sites": [["Ba", "4e", 0, 0.0431, 0.25], ["Se", "8f", 0.1563, 0.4237, 0.5705], ["F", "8f", 0.058, 0.2469, 0.5496], ["F", "8f", 0.0783, 0.4422, 0.8786], ["F", "8f", 0.112, 0.2989, 0.1521], ["F", "8f", 0.1699, 0.0979, 0.4744], ["F", "8f", 0.1985, 0.2433, 0.7399]], "relaxed_in": "r²SCAN+rVV10", "before_relaxation": {"source": "a guess, made by putting other elements into another crystal's structure, and relaxing or resizing it with learned potentials", "space_group": "C2/c", "cell": {"a": 17.077, "b": 4.695, "c": 10.124, "beta": 113.4}, "sites": [["Ba", "4e", 0, 0.0511, 0.25], ["Se", "8f", 0.1555, 0.4262, 0.5714], ["F", "8f", 0.0596, 0.2467, 0.5503], ["F", "8f", 0.0768, 0.4341, 0.8799], ["F", "8f", 0.1125, 0.2973, 0.1538], ["F", "8f", 0.1691, 0.1049, 0.4729], ["F", "8f", 0.1985, 0.2395, 0.7383]]}}, "notes_on_the_results": {"notes": ["Through its 12 F, Ba shares faces with 2 Se, edges with 4 Ba, and corners with 6 Se. Through its 5 F, Se shares a face with 1 Ba, and corners with 3 Ba.", "The strongest bonds, judged by their lengths, form layers, and the shortest contact between those is Se–F at 2.85 Å.", "The relaxed crystal is itself among the listed phases, one built by analogy with a form of BaTe₂F₁₀.", "No moments survive from a start with parallel spins.", "The band gap is indirect, from a point near k = (0, 0.11, 0) to a point near k = (1, 0.3, 0). The least direct gap lies at a point near k = (0.78, 0.3, −0.16). Here k is in the reciprocal axes of the conventional cell."]}, "run_times": {"relaxation_and_ground_state": ["The learned potential PET-MAD, first guess at the structure, which DFT may not use (26 atoms): 17 s on 4 vCPUs (AMD EPYC).", "r²SCAN+rVV10 single point (26 atoms, 30 k-points, spin-polarised): 10 s on 16 vCPUs (AMD EPYC).", "r²SCAN+rVV10 relaxation, 2 runs (26 atoms): 14 s (108 k-points, 2 steps) and 18 s (30 k-points, 10 steps) on 16 vCPUs (AMD EPYC).", "r²SCAN+rVV10 single point with band energies, 3 runs (26 atoms, 36 k-points): from 10 s (bands at 15 k-points) to 19 s (bands at 66 k-points) on 16 vCPUs (AMD EPYC), summing to 41 s.", "Together these used 23 vCPU-minutes."]}}